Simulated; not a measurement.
{"formula": "PtGe", "space_group": "C2/m", "property": "relaxed structure and formation energy", "method": {"name": "r²SCAN", "program": "our DFT code", "known_error": "On alloys and other crystals with few anions or none in our tests, it missed measured formation enthalpies by 0.05 eV per atom and volumes by 1.5% on average. Its competing phases and elements may have used any of our builds. Put on one zero, their energies agreed within 0.13 meV per atom in nine of ten, but about one magnetic run in fifty ended in another state."}, "notes": ["The values with spin–orbit coupling rest on a further run, with no atom moved. All the others leave it out. In our tests on six compounds, our DFT code and VASP differed by 0.01 eV per atom on average in the coupling's effect on the formation energy.", "The hull is built from a list of measured and predicted phases of these elements, in the same method. Most of those were relaxed by a learned potential and then loosely by DFT, which in a few left the potential's cell as it was.", "In our tests the cohesive energies of 22 transition metals missed by 0.4 eV per atom on average, and a compound carries its elements' errors in proportion.", "The states at the Fermi level are averaged over about 0.1 eV.", "The formation energy is relative to fcc Pt and diamond Ge."], "structure": {"cell": {"a": 5.793, "b": 4.768, "c": 5.025, "beta": 101.73}, "sites": [["Pt", "4i", 0.2333, 0, 0.1741], ["Ge", "4i", 0.325, 0, 0.6863]], "relaxed_in": "r²SCAN", "before_relaxation": {"source": "a calculated one from the Alexandria database", "space_group": "C2/m", "cell": {"a": 5.763, "b": 4.877, "c": 5.042, "beta": 101.29}, "sites": [["Pt", "4i", 0.2326, 0, 0.1725], ["Ge", "4i", 0.3174, 0, 0.685]]}}, "values": {"formation_energy_eV_per_atom": -0.371, "energy_above_hull_meV_per_atom": 100, "cohesive_energy_eV_per_atom": 5.15, "band_gap_eV": 0.0, "states_at_fermi_level_per_eV_per_atom": 0.27, "unenhanced_sommerfeld_coefficient_mJ_per_K2_per_mol_of_atoms": 0.64, "density_g_per_cm3": 13.08, "volume_Å3_per_atom": 16.99, "magnetic_order": "none", "formation_energy_with_spin_orbit_eV_per_atom": -0.338, "band_gap_with_spin_orbit_eV": 0.0, "states_at_fermi_level_with_spin_orbit_per_eV_per_atom": 0.28, "dimensions_of_bonding": 3, "is_polar": false, "nearest_neighbours_Å": {"Pt–Ge": 2.51}, "neighbours": {"Pt": "5 Ge at 2.51 to 2.61 Å and 3 Pt (1 at 2.91 and 2 at 2.99 Å)", "Ge": "5 Pt at 2.51 to 2.61 Å [distorted square pyramid]"}, "shortest_distances_of_other_pairs_Å": {"Ge–Ge": 3.03}, "lowest_mixture_of_other_formulas": [{"formula": "Pt6Ge5", "space_group": "P2_1/m", "share_of_atoms": 0.688, "formation_energy_eV_per_atom": -0.453, "structure_is_by_analogy": true}, {"formula": "Pt2Ge3", "space_group": "Pnma", "share_of_atoms": 0.312, "formation_energy_eV_per_atom": -0.408, "structure_is_from": "the Materials Project"}], "energy_above_that_mixture_meV_per_atom": 68}, "measured": ["Measured on PtGe (Pnma): Sommerfeld coefficient 0.695 mJ/(K² mol of atoms) (below 6 K, from the heat capacity, on a polycrystal).", "Measured on GePt (B31, Pnma): band gap 0 eV (a metal, no gap).", "Measured on GePt (phase not stated): band gap 0 eV (a metal, no gap).", "Measured on PtGe (Pnma): band gap 0 eV (a metal, no gap).", "Measured on PtGe (Pnma): formation enthalpy -90.79 kJ/mol (direct synthesis calorimetry).", "Measured on PtGe (Pnma): formation enthalpy -0.4705 eV/atom (direct synthesis calorimetry).", "Measured on PtGe (Pnma): formation enthalpy -91 kJ/mol (by direct synthesis calorimetry).", "Measured on GePt (Pnma): volume 16.08 Å³/atom (diffraction).", "Measured on GePt (Pnma): volume 16.14 Å³/atom (diffraction)."], "notes_on_the_results": {"notes": ["DFT reaches this structure both by itself and after a learned potential has taken the relaxation's first steps. No distortion of lower symmetry was looked for, except any that an order of spins or orbitals brings, so the crystal may be unstable against one.", "The crystal lies 100 meV per atom above another structure of this formula, a measured one (COD 2107071) in space group Pnma. That structure has a formation energy of −0.471 eV per atom and 16.4 Å³ per atom, and is listed with 8 atoms in its primitive cell. On its own mesh of k-points, that structure's gap is zero in r²SCAN.", "No lower state came from starting with parallel spins."]}, "run_times": {"relaxation_and_ground_state": ["The learned potential PET-MAD, first guess at the structure, which DFT may not use (4 atoms): 12 s on 4 vCPUs (AMD EPYC).", "Our DFT code, r²SCAN single point, 8 runs (4 atoms): from 7 s (144 k-points, spin-polarised) to 12 s (500 k-points, spin-polarised, light settings) on 4 vCPUs (AMD EPYC), summing to 77 s.", "Our DFT code, r²SCAN relaxation, 4 runs (4 atoms): from 8 s (576 k-points, 8 steps) to 32 s (3,179 k-points, 8 steps) on 16 vCPUs (AMD EPYC), summing to 81 s.", "Our DFT code, r²SCAN relaxation (4 atoms, 196 k-points, 5 steps): 10 s on 4 vCPUs (AMD EPYC).", "Our DFT code, r²SCAN single point with band energies (4 atoms, 640 k-points, bands at 881 k-points): 10 s on 16 vCPUs (AMD EPYC).", "Our DFT code, r²SCAN single point with density of states (4 atoms, 2,025 k-points): 12 s on 16 vCPUs (AMD EPYC).", "Our DFT code, r²SCAN+SOC single point with density of states (4 atoms, 2,025 k-points): 32 s on 16 vCPUs (AMD EPYC).", "Together these used 43 vCPU-minutes."]}}